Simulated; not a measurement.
{"formula": "PuHBrCl", "space_group": "R3m", "property": "band gap", "method": {"name": "HSE06, without phonons or spin–orbit coupling", "program": "dft", "known_error": "We have no test on such magnets, and in our tests on four magnetic dioxides of actinides HSE06 missed the measured gap by 0.3 eV on average."}, "notes": ["Whether the gap is direct is judged in the zone of the magnetic cell, which is 4 times as large as the crystal's primitive cell and folds its bands.", "Spin–orbit coupling, which is left out, splits a partly filled f shell, and may change this gap markedly.", "The remaining notes are on the crystal's structure and ground state.", "A partly filled 5f shell has several states in r²SCAN, and a calculation can end in one that is up to 0.1 eV per atom above the lowest, with another gap and another ranking of the magnetic orders.", "r²SCAN puts the filled 5f levels of plutonium too high and the empty ones too low, so the real gap may be much wider than r²SCAN's, as it was by 1.5 to 2 eV in our tests of three dioxides.", "r²SCAN+rVV10 can choose the wrong magnetic order, or give one to a crystal that really has none."], "caution": "The crystal's structure or ground state is in some doubt; see the notes after the results.", "values": {"band_gap_eV": 3.2, "gap_type": "indirect, but nearly direct", "least_direct_gap_eV": 3.22, "band_gap_with_spin_orbit_eV": null}, "structure": {"cell": {"a": 3.905, "c": 20.145}, "sites": [["Pu", "3a", 0, 0, 0], ["H", "3a", 0, 0, 0.3356], ["Br", "3a", 0, 0, 0.7641], ["Cl", "3a", 0, 0, 0.5805]], "relaxed_in": "r²SCAN+rVV10", "starting_structure": "a calculated one from the Alexandria database"}, "ground_state": {"method": "r²SCAN+rVV10", "program": "dft", "energy_above_hull_meV_per_atom": 0, "band_gap_eV": 0.63, "band_gap_with_spin_orbit_eV": 0.49, "magnetic_order": "antiferromagnetic"}, "notes_on_the_results": {"notes": ["HSE06 with spin–orbit coupling isn't set up here for magnets. The change that the coupling makes in r²SCAN+rVV10 would leave a gap of 3.06 eV, but what it does to this partly filled shell there needn't hold in HSE06.", "The remaining notes are on the crystal's structure and ground state.", "The ground state's moments on plutonium are the spins alone, without the orbital moments that spin–orbit coupling brings. The real moments on plutonium, and their order, may be quite different, or they may vanish.", "In its magnetic order, a distortion shifts atoms by up to 0.02 Å, which is averaged out in the structure that is given."]}, "run_times": {"this_property": ["HSE06 single point with band energies, 2 runs (16 atoms, 3×3×3 k-mesh, bands at 7 k-points, spin-polarised): 29 to 31 min each on 16 vCPUs (Intel Xeon).", "PBEsol+U single point, with its SCF unconverged (16 atoms, 8 k-points, spin-polarised): 80 s on 4 vCPUs (Intel Xeon).", "PBEsol+U single point, 2 runs (16 atoms, 8 k-points, spin-polarised): 29 s to 5.5 min each on 4 vCPUs (Intel Xeon).", "PBEsol+U search for the lowest filling of the orbitals (16 atoms, 8 k-points, spin-polarised, light settings): 5.9 min on 4 vCPUs (Intel Xeon).", "Together these used 17 vCPU-hours."]}}